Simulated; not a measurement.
{"material": "amorphous Zn₇₈Si₂₂ oxide", "nominal_atomic_percent": {"O": 54.95, "Si": 9.91, "Zn": 35.14}, "how_its_cells_were_made": "The learned potential PET-MAD-S 1.6 cooled 6 melts of about 101 atoms (starting temperature 3600 to 3700 K) at 79 to 82 K/ps, with its pressure corrected to DFT's, to 45% of their starting temperature, and then to 300 K in a few ps. VASP, in r²SCAN+rVV10 without spin, then relaxed each glass's atoms and volume at 0 K. Springs kept the hot anions from pairing. So fast a quench leaves more disorder than a real glass has, and the composition may really crystallise or unmix.", "cell": "Number 2 of 6. One cell's values scatter about the glass's.", "atoms_in_the_cell": {"O": 55, "Si": 10, "Zn": 35}, "structure": {"method": "A learned potential's quench, last relaxed in r²SCAN+rVV10 by our DFT code.", "cubic_cell_side_angstrom": 10.744, "positions_angstrom": {"O": [[3.37, 4.33, 8.34], [4.11, 4.97, 5.43], [10.24, 4.91, 8.74], [2.06, 9.08, 9.41], [0.56, 8.43, 4.74], [1.76, 6.08, 3.88], [5.18, 10.13, 9.51], [1.39, 4.22, 6.33], [7.66, 8.63, 3.9], [10.23, 7.23, 10.12], [4.9, 10.28, 2.89], [7.61, 9.01, 9.36], [0.85, 1.69, 5.32], [0.93, 2.46, 10.61], [8.64, 3.62, 6.22], [7.85, 3.58, 3.48], [9.51, 7.28, 7.52], [4.06, 2.2, 6.83], [5.78, 10.54, 5.47], [7.24, 5.53, 5.04], [7.67, 0.54, 3.03], [2.09, 3.27, 3.34], [5.47, 5.05, 0.09], [1.92, 0.6, 1.97], [4.98, 1.92, 4.01], [2.22, 6.6, 10.73], [7.1, 0.12, 0.43], [5.91, 2.6, 1.12], [9.95, 10.39, 9.27], [3.36, 3.66, 0.62], [9.31, 1.4, 1.16], [9.8, 4.99, 4.26], [1.06, 9.86, 7.02], [9.05, 9.48, 1.48], [8.08, 3.05, 9.69], [6.15, 7.28, 6.89], [7.68, 6.18, 9.54], [10.04, 2.03, 7.75], [10.72, 7.35, 2.39], [2.08, 0.93, 8.68], [7.88, 6.23, 2.04], [10.61, 4.54, 1.15], [5.96, 3.97, 7.71], [4.72, 2.31, 9.35], [4.92, 4.49, 2.63], [1.26, 6.82, 8.25], [3.82, 7.11, 8.87], [5.36, 7.21, 3.7], [2.49, 8.27, 2.98], [3.62, 9.91, 7.37], [8.98, 10.15, 6.26], [6.95, 1.04, 8.11], [6.13, 8.42, 0.75], [3.13, 7.48, 6.04], [3.14, 0.07, 4.67]], "Si": [[8.4, 4.37, 4.82], [6.39, 9.56, 10.34], [4.93, 3.87, 1.14], [2.32, 7.47, 9.36], [4.52, 3.22, 8.01], [8.32, 0.2, 1.58], [1.14, 7.54, 3.51], [2.21, 10.14, 8.17], [4.74, 0.34, 4.34], [10.41, 6.52, 8.66]], "Zn": [[6.71, 7.59, 5.13], [0.92, 4.43, 4.44], [1.59, 3.6, 1.51], [5.75, 5.33, 6.34], [7.68, 10.37, 4.83], [6.9, 4.52, 9.39], [3.63, 6.65, 4.29], [5.18, 0.36, 7.63], [7.59, 7.42, 8.15], [0.5, 6.38, 0.82], [6.89, 6.66, 0.42], [10.46, 3.82, 7.13], [6.54, 1.76, 10.1], [9.49, 8.96, 10.38], [0.16, 1.23, 9.26], [3.92, 3.58, 4.11], [10.28, 8.61, 6.35], [1.8, 1.33, 3.75], [10.46, 0.66, 6.38], [6.6, 2.2, 2.92], [4.46, 8.12, 7.33], [3.06, 9.92, 2.39], [2.22, 2.41, 6.43], [8.89, 7.88, 2.66], [3.71, 5.39, 9.96], [2.86, 2.18, 10.02], [8.38, 10.5, 8.17], [0.34, 1.01, 1.19], [9.16, 4.77, 2.34], [2.35, 9.2, 5.51], [5.98, 8.72, 2.67], [9.85, 3.65, 10.28], [2.66, 5.65, 6.78], [8.06, 2.54, 7.72], [6.37, 5.62, 3.16]]}}, "density": {"method": "The volume that VASP's r²SCAN+rVV10 gave after the learned potential's quench.", "known_error": "It was 4% from the measured density (root mean square) in 45 oxide glasses and dense films.", "g_per_cm3": 4.62}, "thermal_conductivity": {"method": "Calculated by the harmonic theory of Allen and Feldman, in r²SCAN+rVV10 without spin, by our plane-wave PAW DFT code. That relaxed the cell's atoms again at its volume, to 0.003 eV/Å, and found its force constants by perturbation theory, at 500 eV and Γ. They were interpolated to 4×4×4 wavevectors, with the long-ranged forces of the Born charges. A mode's diffusivity sums its couplings to the others by the heat flux, and we gave that sum's delta function a Gaussian's standard deviation of 1.1 meV, which is four spacings of the lower half of the modes. The modes have Bose–Einstein statistics, and the structure is frozen at every temperature. Anharmonicity, the long free paths of sound waves, any electrons' heat and a film's interfaces are left out.", "known_error": "It usually reads low, and it failed its check on films. For about 55 bulk oxide glasses at room temperature, it gave a median 0.8 of the measured value, and 0.65 to 1.1 for eight in ten. About a quarter of those were measured as diffusivities, which we multiplied by our own heat capacities. For 19 oxide and nitride films the median was 0.8 too, but that range was 0.5 to 1.6, and it predicted the changes between one laboratory's films no better than assuming none. In–Zn and In–Ga–Zn oxides read 0.45 to 0.75, and no oxide of Hf or Zr could be checked. Other temperatures are nearly unchecked, and the cold values can be much lower still, as Si₃N₄'s was at 100 K.", "at_300_k_w_per_m_k": 0.658, "along_x_y_and_z_at_300_k_w_per_m_k": [0.666, 0.652, 0.655], "by_temperature_w_per_m_k": {"100 K": 0.412, "150 K": 0.516, "200 K": 0.582, "250 K": 0.626, "300 K": 0.658, "400 K": 0.698, "500 K": 0.721, "600 K": 0.736}}, "dielectric_response": {"method": "Perturbation theory in r²SCAN+rVV10 by our DFT code, on a shifted 2×2×2 mesh, with the ions' part from the harmonic modes at Γ. One soft mode can dominate that part in a cell.", "known_error": "These weren't themselves checked against measurements. In 356 oxide cells both constants were a median 2% above those of a method in VASP, whose static constant erred by about 25% against measured oxides. That one was 1.6 to 1.8 times too high for five of nine films with much La or Zr, and only 0.4 to 0.6 of the four highest measured constants, those of Nb₂O₅, SrTa₂O₆, LaLuO₃ and a bismuth borate.", "electronic_dielectric_constant": 3.38, "static_dielectric_constant": 10.1, "mean_born_charges_e": {"O": -1.88, "Si": 3.12, "Zn": 2.06}}, "run_times": ["r²SCAN+rVV10 relaxation, perturbation theory with a field and Allen–Feldman sums in our DFT code (100 atoms): 575 s on 16 vCPUs (AMD EPYC)."]}